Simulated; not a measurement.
{"formula": "MoGaAl", "space_group": "P-1", "property": "relaxed structure and formation energy", "method": {"name": "r²SCAN", "program": "dft", "known_error": "On alloys and other crystals with few anions or none in our tests, it missed measured formation enthalpies by 0.05 eV per atom and volumes by 1.5% on average. Its competing phases and elements may have used any of our builds. Put on one zero, their energies agreed within 0.13 meV per atom in nine of ten, but about one magnetic run in fifty ended in another state."}, "notes": ["A learned potential took the relaxation's first steps, and DFT finished it. No distortion of lower symmetry was looked for, except any that an order of spins or orbitals brings, so the crystal may be unstable against one.", "The hull is built from a list of measured and predicted phases of these elements, in the same method. Most of those were relaxed by a learned potential and then loosely by DFT, which in a few left the potential's cell as it was.", "In our tests the cohesive energies of 22 transition metals missed by 0.4 eV per atom on average, and a compound carries its elements' errors in proportion.", "The states at the Fermi level are averaged over about 0.1 eV.", "The formation energy is relative to bcc Mo, α-Ga and fcc Al.", "Our list of phases has no other structure of this formula, so none was compared."], "structure": {"cell": {"a": 4.776, "b": 4.905, "c": 4.979, "alpha": 63.91, "beta": 82.37, "gamma": 61.06}, "sites": [["Mo", "2i", 0.2085, 0.3957, 0.2173], ["Ga", "2i", 0.4514, 0.2854, 0.7408], ["Al", "2i", 0.1142, 0.9777, 0.7437]], "relaxed_in": "r²SCAN", "before_relaxation": {"source": "a calculated one from the Alexandria database", "space_group": "P-1", "cell": {"a": 4.811, "b": 4.94, "c": 5.022, "alpha": 63.6, "beta": 81.68, "gamma": 60.91}, "sites": [["Mo", "2i", 0.2109, 0.3958, 0.2185], ["Ga", "2i", 0.447, 0.2867, 0.7407], ["Al", "2i", 0.1118, 0.9763, 0.7429]]}}, "values": {"formation_energy_eV_per_atom": -0.165, "energy_above_hull_meV_per_atom": 105, "cohesive_energy_eV_per_atom": 4.19, "band_gap_eV": 0.0, "states_at_fermi_level_per_eV_per_atom": 0.22, "unenhanced_sommerfeld_coefficient_mJ_per_K2_per_mol_of_atoms": 0.53, "density_g_per_cm3": 7.02, "volume_Å3_per_atom": 15.2, "magnetic_order": "none", "dimensions_of_bonding": 3, "is_polar": false, "nearest_neighbours_Å": {"Ga–Ga": 2.57, "Mo–Mo": 2.63, "Mo–Al": 2.65}, "neighbours": {"Mo": "1 Mo at 2.63 Å, 5 Al at 2.65 to 2.85 Å and 5 Ga at 2.66 to 2.84 Å", "Ga": "2 Ga at 2.57 and 2.72 Å, 5 Mo at 2.66 to 2.84 Å and 4 Al at 2.68 to 2.98 Å", "Al": "5 Mo at 2.65 to 2.85 Å, 2 Al at 2.67 and 2.70 Å and 4 Ga at 2.68 to 2.98 Å"}, "lowest_mixture_of_other_formulas": [{"formula": "MoGa2", "space_group": "Cmcm", "share_of_atoms": 0.5, "formation_energy_eV_per_atom": -0.184, "structure_is_from": "Alexandria"}, {"formula": "Mo3Al8", "space_group": "C2/m", "share_of_atoms": 0.436, "formation_energy_eV_per_atom": -0.372, "structure_is_from": "the Materials Project"}, {"formula": "Mo3Al", "space_group": "Pm-3n", "share_of_atoms": 0.064, "formation_energy_eV_per_atom": -0.257, "structure_is_from": "the Materials Project"}], "energy_above_that_mixture_meV_per_atom": 105}, "notes_on_the_results": {"notes": ["No lower state came from starting with parallel spins.", "It has no gap, as the valence and conduction bands overlap, by at least 0.37 eV."]}, "run_times": {"relaxation_and_ground_state": ["The learned potential PET-MAD, first guess at the structure, which DFT may not use (6 atoms): 8 s on 4 vCPUs (AMD EPYC).", "r²SCAN single point, 2 runs (6 atoms): 12 s (392 k-points, light settings) and 18 s (120 k-points, spin-polarised) on 4 vCPUs (Intel Xeon).", "r²SCAN single point, 3 runs (6 atoms): from 7 s (392 k-points, spin-polarised, light settings) to 15 s (1,100 k-points) on 16 vCPUs (Intel Xeon), summing to 35 s.", "r²SCAN relaxation (6 atoms, 448 k-points, 9 steps): 19 s on 16 vCPUs (Intel Xeon).", "r²SCAN single point with band energies, 4 runs (6 atoms, 8×8×8 k-mesh): from 9 s (bands at 89 k-points) to 23 s (bands at 2,231 k-points) on 16 vCPUs (Intel Xeon), summing to 56 s.", "r²SCAN single point with band energies (6 atoms, 8×8×8 k-mesh, bands at 60 k-points): 25 s on 4 vCPUs (Intel Xeon).", "Together these used 34 vCPU-minutes."]}}